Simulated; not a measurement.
{"formula": "V3Br7Cl", "space_group": "P3m1", "property": "orbital make-up of the electronic states", "method": {"name": "r²SCAN+U+rVV10 (U = 1 eV on V), with Löwdin's projections of the states", "program": "our DFT code", "known_error": "In our tests on eleven compounds of Cr to Ni, VASP's U, which acts on other orbitals than our DFT code's, gave the d states 1 to 9 points more of the valence edge, in one made the lowest empty state another band's, and moved the d states' centre up by up to 0.4 eV and the anion's p down by up to 0.6 in the five where those were compared, while another choice of orbitals often changes a share by 10 to 60% of itself."}, "notes": ["Our DFT code projects the states on free atoms' orbitals, made orthogonal by Löwdin's method, and our own script averages over energy, so counts and shares are approximate.", "A shell's centre is the mean energy of the middle 80% of its filled states, over all its element's atoms, and its marks are the means around their 10% and 90% points. Its count includes its share of the bonds, so a formally empty shell has one too.", "Energies are from the Fermi level, and states are counted down to −17 eV. A shell may have gaps between its marks, so its centre is a mean and needn't be a level. Weight in a distant band can pull a mark far out, and the centre too.", "The U lowers the filled states of the shell that it acts on and raises the empty ones, so these figures depend on its size.", "Densities of states are of both spins, and are converged to about 5%, except beside narrow peaks and in dips. Those at the Fermi level are averaged over about 0.1 eV, so beside a steep edge they take in its tail.", "The rest of the states lies in shells that aren't named, such as most elements' outer s, or in no orbital, as between the atoms. Most metals' empty p shells aren't projected on, so their neighbours' counts and shares take in part of that weight.", "These states are calculated without spin–orbit coupling, which would split Br 4p.", "The remaining notes are on the crystal's structure and ground state.", "r²SCAN+U+rVV10 can choose the wrong magnetic order, or give one to a crystal that really has none."], "caution": "The crystal's structure or ground state is in some doubt; see the notes after the results.", "structure": {"cell": {"a": 7.394, "c": 6.034}, "sites": [["V", "3d", 0.1682, 0.8318, 0], ["Br", "1a", 0, 0, 0.2476], ["Br", "3d", 0.4954, 0.5046, 0.2389], ["Br", "3d", 0.8371, 0.1629, 0.7651], ["Cl", "1b", "1/3", "2/3", 0.7774]], "relaxed_in": "r²SCAN+U+rVV10 (U = 1 eV on V)", "starting_structure": "a guess, made by putting other elements into another crystal's structure, and relaxing or resizing it with learned potentials"}, "values": {"filled_shells": {"V 3d": {"electrons_per_atom": 3.5, "centre_eV": -2.16, "lower_mark_eV": -4.7, "upper_mark_eV": -0.7}, "Br 4p": {"electrons_per_atom": 5.4, "centre_eV": -3.22, "lower_mark_eV": -4.9, "upper_mark_eV": -1.6}, "Cl 3p": {"electrons_per_atom": 5.5, "centre_eV": -4.54, "lower_mark_eV": -5.5, "upper_mark_eV": -2.8}}, "states_at_the_fermi_level_per_eV_per_atom": 0.58, "mean_states_per_eV_per_atom_in_ranges_from_the_fermi_level": {"−1.5 to 0 eV": 0.46, "−0.3 to 0 eV": 0.32, "0 to 0.3 eV": 0.56, "0 to 1.5 eV": 0.12}, "shares_at_the_fermi_level_percent": {"V 3d": 76, "Br 4p": 23, "the rest": 1}, "states_at_the_fermi_level_per_eV_per_atom_of_its_element": {"V 3d": 1.63, "Br 4p": 0.22, "Cl 3p": 0.003}}, "ground_state": {"method": "r²SCAN+U+rVV10", "program": "our DFT code", "energy_above_hull_meV_per_atom": 16, "magnetic_order": "ferromagnetic", "kind_of_order_is_decided_in_this_method": false}, "notes_on_the_results": {"notes": ["Within 1.5 eV of the Fermi level the density of states, per eV and atom and averaged over about 0.1 eV, is highest (1.44) at −1.15 eV. It stays above half of that from −1.33 to −0.98 eV. Within 1.5 eV of the Fermi level it is lowest (0.000) at +1.05 eV.", "The remaining notes are on the crystal's structure and ground state.", "The magnetic order is undecided, since the lowest states are too close to rank with confidence.", "The electrons with a U may settle in several states, and this is the lowest that a search found in this cell.", "The ground state's Fermi level lies about 0.3 eV above a gap of about 0.6 eV, with 1 electron between them for every 11 atoms.", "The crystal comes out as a metal with its U, which suits insulators: a U favours moments, and an order of charges or orbitals that would open a gap can be missed."]}, "run_times": {"this_property": ["Our DFT code, r²SCAN+U+rVV10 single point with density of states (11 atoms, 6×6×6 k-mesh, 1,100-point k-mesh for the density of states, spin-polarised): 2.0 min on 16 vCPUs (Intel Xeon)."]}}